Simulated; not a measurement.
{"fragment": "Br", "formula": "Br", "covered_by": "Al*, 16 in the cell, or 13.8 a nm²", "face": "Al₃Sc(111)", "about": "Part of a network of reactions for the thermal atomic layer deposition of Al3Sc on itself. The slab was cut from the crystal at rev-vdW-DF2's lattice (a = 4.094 Å), and is 7.3 Å thick, with its lowest 50% of atoms held and Al and Sc outermost. In rev-vdW-DF2 it had the lowest surface energy of 9 endings of 5 low-index faces that aren't polar, each in its smallest cell, at chemical potentials midway between those of the film's equilibria with its two neighbouring solids. In rev-vdW-DF2's tests of this slab with Cl, CO and an adatom, a finer k-mesh than the energies' moved an energy of adsorption by up to 0.03 eV (2.3%), a wider cell (where the site was the same) by 0.04 eV (2.8%), and more held layers by 0.11 eV (7.6%), where the percentages are of those energies' mean size.", "method": "Plane-wave PAW DFT in our DFT code. rev-vdW-DF2 made the structures and vibrations, from starts that learned potentials proposed, and r²SCAN+rVV10, optB88-vdW and RPBE are single points on those structures. optB88-vdW is close kin to rev-vdW-DF2, so their agreement shows little. RPBE has no dispersion, so it binds large fragments too weakly, to the slab and to each other. A star marks what is adsorbed. Energies are electronic, with no zero-point energy unless they say so. PET-MAD ran with D3 dispersion. The slab is Al48Sc16, with its lowest 32 atoms held, in a cell of 1.16 nm² by 25 Å, with a dipole correction. Its k-mesh is 2×2 shifted for structures and 3×3 shifted for energies, which are extrapolated from a Gaussian smearing of 0.2 eV. Each energy had a search for lower electronic states. rev-vdW-DF2's also tested for a magnet, and the other methods have spin only where it found one. In a bond or a structure the slab's atoms are marked (s) and the layer's (l), and z is from the slab's highest atom under the layer alone. Atoms count as bonded within 1.22 times the sum of their covalent radii plus 0.1 Å, and hollows of different stacking aren't told apart. Wavenumbers are with the slab held still, so by the reduced mass the stretch of a bond to one of its atoms is too low, by up to about half where that atom is much the lighter. The layer is held still too, so the stretch of a heavy atom's bond to one of its light atoms can be several times too low. The layer serves as the surface. Its atoms stay near their places in the lowest arrangement found in which all touch the slab, and none of the slab's moves by over about 1.8 Å. Each energy is taken against that layer alone. Whatever the equation names is added to the whole layer. Whether such a layer would form, or last at a process's temperature, isn't tested here.", "the_layer_alone_in_rev-vdW-DF2": {"copies_by_their_bonds": {"Al to 2 Al and 1 Sc": 12, "Al to 3 Al": 4}, "contacts_of_bonding_length_between_copies": {"Al–Al": 48}}, "known_errors": ["Against 9 binding energies of H, O and small molecules on Ru, Rh and Ir, derived from measurements, the mean absolute error was 0.33 eV (29% of the mean size) in rev-vdW-DF2, 0.49 (43%) in r²SCAN+rVV10, 0.33 (29%) in optB88-vdW and 0.29 (25%) in RPBE. In rev-vdW-DF2, all of them were too strong. RPBE's error is mostly that of NH₃ and two alkanes, which it binds too weakly or not at all. In rev-vdW-DF2, 7 differences between them of over 0.2 eV (0.61 on average) were 25% off, and 100% had the right sign. So rev-vdW-DF2 missed our pass mark (0.2 eV and 25%, with differences under 50% off and 85% right in sign). Trends between faces are barely tested. No measured case had a halogen, a precursor or a large ligand, or was on Mo or a compound.", "That check is of clean faces. Among spectators only two values were checked, water's binding among O on Ru and CO's barrier to burning among O on Rh (with 0.44 of a layer, against the measured 0.5), and the mean absolute error was 0.18 eV (20% of the mean size) in rev-vdW-DF2, 0.33 (37%) in r²SCAN+rVV10, 0.18 (21%) in optB88-vdW and 0.27 (30%) in RPBE. These are too few for a pass.", "A lower arrangement may exist. A fragment that is no step's reactant has seldom had such a start.", "Of 161 random states and tops on covered faces, a search twice as long from another seed found one lower by over 0.1 eV for 29 (18%), by 1.12 eV at most, and only a higher one for 25. It found one for 1 of the 2 that had none.", "In 14 random cases with no spin in the narrower cells, VASP's r²SCAN+rVV10 gave the saddles' heights over their two ends within 0.008 eV of this program's on average (1.0% of their mean size), and 0.04 eV at worst."], "search": "The learned potential PET-MAD relaxed 32 starts. Another learned potential relaxed the lowest again, with more starts. DFT relaxed 4 of the proposed structures.", "reaction": "Br(g) → Br*", "its_energy_eV": {"covered": {"rev-vdW-DF2": -3.19, "r²SCAN+rVV10": -3.25, "optB88-vdW": -3.2, "RPBE": -2.71, "range": "0.54 eV, 17% of their mean size (0.06 eV without RPBE)", "signs": "agree"}, "clean": {"rev-vdW-DF2": -3.55, "r²SCAN+rVV10": -3.62, "optB88-vdW": -3.55, "RPBE": -3.03}}, "rise_from_the_clean_face_eV": {"rev-vdW-DF2": 0.36, "r²SCAN+rVV10": 0.38, "optB88-vdW": 0.36, "RPBE": 0.32, "range": "0.06 eV, 17% of their mean size (0.02 eV without RPBE)", "signs": "agree"}, "in_rev-vdW-DF2": {"bonded": "Br to 2 Al", "bonded_on_the_clean_face": "Br to 2 Al and 1 Sc", "bonds_to_the_slab_Å": {"Br1–Al(l)": [2.64, 2.64]}, "bader_charge_e": -0.8, "work_function_eV": {"the_layer_alone": 4.29, "with_it": 4.41}, "wavenumbers_cm-1": "39 46 126", "structure_Å": "Br1 0.00 0.00 4.49; Al(l) -0.99 -1.19 2.36; Al(l) 0.53 1.45 2.35"}, "run_times": ["a search for a fragment's layers with the learned potential PET-MAD (84 atoms): 1,716 s on 16 vCPUs (AMD EPYC).", "anneals by molecular dynamics, and relaxations with a learned potential, and not DFT (80 atoms): 52 s on one shared H100.", "relaxations with a learned potential, and not DFT, 2 runs (80 to 81 atoms): 1 to 5 s each on one shared H100.", "rev-vdW-DF2 relaxation of a slab in our DFT code, 8 runs (80 to 81 atoms): 35 to 97 s each on 16 vCPUs (AMD EPYC, Intel Xeon).", "rev-vdW-DF2 single point on a slab in our DFT code, with a search for lower electronic states, 3 runs (80 to 81 atoms): 14 to 279 s each on 16 vCPUs (AMD EPYC, Intel Xeon).", "a search for a fragment's poses with the learned potential PET-MAD (81 atoms): 53 s on 16 vCPUs (Intel Xeon).", "r²SCAN+rVV10 single point on a slab in our DFT code, with a search for lower electronic states, 2 runs (80 to 81 atoms): 101 to 214 s each on 16 vCPUs (AMD EPYC, Intel Xeon).", "optB88-vdW single point on a slab in our DFT code, with a search for lower electronic states, 2 runs (80 to 81 atoms): 38 s each on 16 vCPUs (AMD EPYC, Intel Xeon).", "RPBE single point on a slab in our DFT code, with a search for lower electronic states, 2 runs (80 to 81 atoms): 26 to 28 s each on 16 vCPUs (AMD EPYC, Intel Xeon).", "rev-vdW-DF2 force constants of an adsorbate by finite differences in our DFT code (81 atoms): 53 s on 16 vCPUs (AMD EPYC)."]}